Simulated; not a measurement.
{"formula": "RbTbIn2I6", "space_group": "R3", "property": "refractive index and optical absorption", "method": {"name": "r²SCAN+rVV10 by independent particles, moved to HSE06's gap, without excitons, local fields, phonons or spin–orbit coupling", "program": "our DFT code", "known_error": "We have no test with 4f electrons held in the core, and in our tests on 54 other crystals with direct gaps over 1.2 eV, it missed the refractive index measured below the gap by 3% on average."}, "notes": ["If p, d or f levels of I form a band edge, spin–orbit coupling mixes them, which can brighten a weak or forbidden transition, though not one that parity forbids, and can shrink the spread between polarisations. The 4f electrons of Tb are held in the core, so every transition from or to them is missing, and the real crystal can absorb light below these onsets.", "Spin–orbit coupling, which is left out, may lower the onsets.", "The onsets share the error of HSE06's gap. In our tests on six semiconductors with 4f electrons in the core, HSE06's gap was narrower than the measured one, mostly an edge of absorption, by 0.35 eV on average and by up to 0.6.", "Coordinates of k are in the reciprocal axes of the conventional cell.", "The remaining notes are on the crystal's structure and ground state.", "Tb is calculated as trivalent, with its 4f electrons held in the core, so their moment and levels are left out. Its PAW file is pslibrary's, regenerated with an added f projector that was set by agreement with VASP.", "The ground state leaves out spin–orbit coupling, which may narrow its gap.", "The gap in r²SCAN+rVV10 is usually too narrow, but the 4f levels that are left out, above all Pr's and Tb's, can really lie inside a wide gap, and make the real one narrower still."], "caution": "The crystal's structure or ground state is in some doubt; see the notes after the results.", "values": {"refractive_index_at_long_wavelengths": 2.12, "electronic_permittivity": 4.51, "refractive_index_at_589_nm": 2.27, "refractive_index_at_589_nm_by_polarisation": {"across c": 2.29, "along c": 2.21}, "birefringence_at_long_wavelengths": 0.052, "birefringence_at_589_nm": 0.079, "abbe_number": 9.5, "onset_of_direct_absorption_at_1_per_μm_eV": 3.2, "onset_above_band_gap_eV": 0.1, "onset_of_direct_absorption_at_10_per_μm_eV": 3.42, "direct_absorption_at_589_nm_per_μm": 0, "efficiency_of_an_ideal_solar_cell_0.5_μm_thick_by_direct_absorption_percent": 2.7}, "structure": {"cell": {"a": 8.631, "c": 21.323}, "sites": [["Rb", "3a", 0, 0, 0], ["Tb", "3a", 0, 0, 0.4821], ["In", "3a", 0, 0, 0.2785], ["In", "3a", 0, 0, 0.7996], ["I", "9b", 0.0238, 0.7349, 0.3928], ["I", "9b", 0.0368, 0.3086, 0.5601]], "relaxed_in": "r²SCAN+rVV10", "starting_structure": "a calculated one from the Alexandria database"}, "ground_state": {"method": "r²SCAN+rVV10", "program": "our DFT code", "energy_above_hull_meV_per_atom": 63, "magnetic_order_without_4f_moments": "none"}, "notes_on_the_results": {"notes": ["Every transition is moved up by 0.46 eV, which makes the least direct gap 3.18 eV, as in HSE06. The band gap in HSE06 is 3.10 eV, and without phonons nothing is absorbed between the two.", "The transition across r²SCAN+rVV10's least direct gap, at a point near k = (0, 0, 0.2), is weak: its Kane energy 2|p|²/m is 0.67 eV, as a mean over polarisations (1.0 across c and 0.00 along c). The first transition at that point whose mean Kane energy is 1 eV or more lies 0.62 eV higher.", "Some polarisation reaches 1 per μm at 3.18 eV, and at 3.39 eV all of them do, a spread of 0.20 eV. By axis, it is first reached at 3.18 eV across c and 3.39 eV along c.", "Up to 10 eV, the mean ε₂, smoothed by 0.1 eV, has peaks of 4.4 at 3.9 eV, 7.5 at 5.2 eV and 4.9 at 6.5 eV.", "Sunlight (AM1.5G) offers 1.4 mA/cm² above the band gap of 3.10 eV, of which a film 500 nm thick on a mirror, with no reflection at its front, absorbs 1.1 by direct transitions. With only the radiative loss of a perfect absorber with that gap, a film's efficiency would be 2.7%.", "The remaining notes are on the crystal's structure and ground state.", "The crystal's relaxation moved far from the starting structure."]}, "run_times": {"this_property": ["Our DFT code, HSE06 single point with band energies (10 atoms, 3×3×3 k-mesh, bands at 4 k-points): 89 s on 16 vCPUs (AMD EPYC).", "Our DFT code, r²SCAN+rVV10 single point with independent-particle optics (10 atoms, 50 k-points, 155 bands, k·p interpolation between the k-points): 44 s on 4 vCPUs (AMD EPYC).", "Our DFT code, r²SCAN+rVV10 single point with independent-particle optics (10 atoms, 50 k-points, 1 k-point for the optics, 34 empty bands): 32 s on 4 vCPUs (AMD EPYC).", "Together these used 29 vCPU-minutes."]}}